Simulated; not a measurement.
{"formula": "Sr3CaO4", "space_group": "Cmmm", "property": "point defect", "of": {"defect": "Ca on Sr's site", "site": ["Sr", "4f", 0.25, 0.25, 0.5]}, "method": {"name": "r²SCAN supercell at one k-point, searched from several starting structures in PBEsol, corrected for its size, and set against HSE06's band edges", "program": "VASP 6.6.1, with our DFT code for the band edges and the permittivity, and pydefect 0.10.1 for the correction"}, "notes": ["O₂ is taken as no richer than at 1000 K and 1 bar, and all else is at 0 K.", "An electron that might trap itself beside it wasn't sought. Only the nearest neighbours are listed, so longer bonds may be left out. HSE06 often makes so wide a gap too narrow, by a few tenths of an eV or, in the widest, by over 2 eV, so levels may lie further from one edge or both than is given, and one just inside the true gap may be missed. The edges' error also passes into the formation energies of charged states, and of those with a shallow or localised carrier.", "The remaining notes are on the crystal's structure and ground state.", "The gap in r²SCAN is typically 20 to 30% too narrow, by our tests."], "caution": "Some of these results are doubtful; see the notes after them.", "values": {"host_band_gap_eV": 4.81, "stable_charges": [0], "transition_levels": [], "formation_energy_with_fermi_level_at_valence_band_top_eV": {"0": 0.08}, "formation_energy_with_fermi_level_in_mid_gap_eV": 0.08, "growth_for_these_energies": {"favours_the_defect": "most", "chemical_potentials_from_elements_at_0_K_eV": {"Ca": -5.34, "Sr": -4.85}, "in_equilibrium_with": ["the phases into which the crystal would decompose, in its place", "solid CaO from the Materials Project", "solid SrO from the Materials Project"]}}, "structure": {"cell": {"a": 7.181, "b": 10.146, "c": 3.587}, "sites": [["Sr", "2a", 0, 0, 0], ["Sr", "4f", 0.25, 0.25, 0.5], ["Ca", "2b", 0.5, 0, 0], ["O", "4h", 0.2589, 0, 0.5], ["O", "4i", 0, 0.2551, 0]], "relaxed_in": "r²SCAN", "starting_structure": "a calculated one from the Alexandria database"}, "ground_state": {"method": "r²SCAN", "program": "our DFT code", "energy_above_hull_meV_per_atom": 27, "magnetic_order": "none"}, "notes_on_the_results": {"notes": ["Charges from +2 to −2 were calculated, in a supercell of 48 atoms whose images lie 9.5 Å apart. There, at one mean-value k-point, away from Γ, VASP relaxed 17 defect structures with PBEsol, and then, with r²SCAN, the best at each charge that the defect held. A relaxation stops, often at its first step in the second functional, once it is predicted to gain under 4 meV more in the first or 8 meV in the second, and that gain is counted. One that runs out of steps may have up to 50 meV left. The size correction (after Kumagai and Oba) uses a static permittivity of 17.9 to 18.6 by axis. Of two sites it is on the one that is lowest at a charge of 0, by 0.15 eV in PBEsol. Its other charges were started only there, and on another site its levels may differ.", "Aligned by the mean electrostatic potential, HSE06's valence-band top lies 0.75 eV below r²SCAN's, and its conduction-band bottom 0.32 eV above r²SCAN's, whose gap is 3.74 eV with the supercell's settings. Unless it is said below, a deep level stays put while those edges move, so its depth changes by that edge's shift.", "At a charge of 0, it has 6 O at 2.47 Å, where Sr had 6 O at 2.54 Å. At a charge of +1 the defect has the localised hole. 70% of its orbital is on one O, with 12% on another O, 5.1 Å away. The first O's 2 bonds to Ca, of 2.46 Å, lengthen by 0.07 Å, and its 4 bonds to Sr, of 2.53 to 2.61 Å, lengthen by between 0.06 and 0.11 Å.", "These energies put the crystal 27 meV per atom above its competing phases of other formulas, which is within the functional's error, so it is taken as level with them, which narrows the chemical potentials' range or fixes them.", "The following capture's numbers are only for information, and aren't settled, since the energy of one of its two charges isn't. At a charge of +1 the defect can capture an electron from the conduction-band bottom, which frees 4.41 eV. The atoms then move, by 1.7 amu^½ Å in mass-weighted distance, and give 0.76 eV to phonons, so the emission peaks at 3.65 eV. Of that relaxation, 0.42 eV is the correction for the cell's size, mostly for the ions' polarisation beyond it. The motion and its forces are only those within the cell. By the forces that set off that motion, the phonons' mean energy is 42 meV, and so the Huang–Rhys factor is 18. That makes the band 0.42 eV wide at half its height in the cold, and 0.51 eV at 300 K. The two states' parabolas cross 4.4 eV up, which is the classical barrier to capture without light. Any error in HSE06's gap passes into these energies.", "A hole traps itself beside it by 0.40 eV, and in the perfect crystal by 0.36 eV, so the defect hardly binds it, and the energy and levels at a charge of +1 aren't counted.", "These numbers aren't settled, and are only for information. With the Fermi level at the valence-band top, the formation energy came out at 0.51 eV at a charge of +2 and −0.32 eV at +1. A localised carrier's energy is from an orbital of the distorted cell without it, and moves with its band edge from r²SCAN to HSE06. Counted from the valence-band top, the runs put the level (+1/0) at 0.40 eV."], "on_the_method": {"known_error": "This sort of defect wasn't checked systematically, but donors' levels deeper than 0.1 eV were 0.4 eV from measured ones on average, and anion vacancies' 0.6 eV; formation energies were 0.5 eV off for Schottky and Frenkel pairs, nearly all in halides, and a like calculation of neutral oxygen vacancies was 0.8 eV off."}}, "run_times": {"this_property": ["Our DFT code, r²SCAN single point (8 atoms, 80 k-points): 5 s on 4 vCPUs (AMD EPYC).", "Our DFT code, HSE06 single point with band energies, 2 runs (8 atoms, 54 k-points, bands at 1 k-point): 17 to 18 s each on 16 vCPUs (AMD EPYC).", "Our DFT code, r²SCAN single point with band energies (8 atoms, 128 k-points, bands at 4 k-points): 6 s on 4 vCPUs (AMD EPYC).", "Our DFT code, r²SCAN DFPT Γ-point phonons, permittivity and Born charges with their ground state (8 atoms, 80 k-points, further k-points of its own for the field's response): 9 s on 16 vCPUs (AMD EPYC).", "pydefect, finite-size charge corrections, 15 runs: 2 to 4 s each on 4 vCPUs, summing to 33 s.", "Its runs, timed or not, include those on the perfect crystal, and any on an element, but not those behind its hull of competing phases."]}}